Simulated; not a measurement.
{"formula": "CuAu8In2", "space_group": "Immm", "property": "optical response and colour of a metal", "method": {"name": "r²SCAN", "program": "dft", "known_error": "In our tests on 21 metals, its reflectance near 633 nm missed the measured one by 4 percentage points in the median, but by 19 to 28 in copper, TiN and AuAl₂, and in an earlier test by 38 in VN."}, "notes": ["The spectrum is that of independent particles, without local fields or spin–orbit coupling. The free electrons' damping isn't calculated, but taken as 0.1 eV. The transitions between bands are smeared by 0.1 eV, and their lifetimes, which would smooth peaks and dips, are left out.", "A reflectance is a flat surface's at normal incidence, and the colour is that of its mirror reflection in daylight. They and ε are means over polarisations. The film is free-standing and has that mean ε, and the sunlight is AM1.5G. The sphere is far smaller than the wavelength, and a value for a range is a mean over photon energy.", "r²SCAN puts the filled d bands of Au too high, so any transitions from them begin too low, in a true metal by some tenths of an eV.", "The lowest plasmon is taken as the first energy at which ε₁ rises through zero with an ε₂ under 2, or under 5 if that zero is sharp."], "caution": "The crystal's structure or ground state is in some doubt; see the notes after the results.", "structure": {"cell": {"a": 4.076, "b": 8.141, "c": 12.256}, "sites": [["Cu", "2a", 0, 0, 0], ["Au", "4h", 0, 0.272, 0.5], ["Au", "4j", 0.5, 0, 0.1776], ["Au", "8l", 0, 0.2486, 0.1586], ["In", "4i", 0, 0, 0.3566]], "relaxed_in": "r²SCAN", "starting_structure": "a calculated one from the Alexandria database"}, "values": {"unscreened_plasma_energy_of_free_electrons_eV": 7.22, "least_unscreened_plasma_energy_over_polarisations_eV": 6.79, "polarisation_of_plasmon_and_onset": "along b", "lowest_plasmon_eV": null, "interband_onset_eV": null, "reflectance_percent": {"450 nm": 60, "550 nm": 65, "633 nm": 76, "650 nm": 78}, "permittivity_at_633_nm": {"ε1": -13, "ε2": 8.2}, "interband_ε2": {"0.5 eV": 121, "0.75 eV": 42, "1 eV": 20, "1.25 eV": 13, "1.5 eV": 8.0, "2 eV": 7.7, "3 eV": 6.9, "5 eV": 4.6}, "plasmonic_quality_−ε1/ε2_at_633_nm": 1.6, "colour_CIELAB": {"L*": 86, "a*": 5, "b*": 6, "C*": 8}, "sunlight_absorbed_by_an_opaque_piece_percent": 21, "daylight_through_a_10_nm_film_percent": 38, "width_of_hyperbolic_range_eV": 0.0, "absorption_of_a_small_sphere_in_water_um2_per_um3": {"400 to 700 nm": 24, "700 to 1350 nm": 1.7}, "mean_interband_ε2_from_800_to_2500_nm": 32}, "ground_state": {"method": "r²SCAN", "program": "dft", "energy_above_hull_meV_per_atom": 14, "magnetic_order": "none"}, "notes_on_the_results": {"notes": ["The free electrons' plasma energy is 7.22 eV (7.2 along a, 7.7 along b and 6.8 along c). The plasmon is given for light polarised along b, where the crystal conducts best. That polarisation's ε₁ first rises through zero at 5.89 eV, but with an ε₂ of 4.1 that is too damped to count as a plasmon. With such a loss a zero counts only if its width is under a fifth of its energy, and this one's width is more than that energy. That polarisation has no plasmon up to 22 eV.", "Up to 8 eV, the mean ε₂ of the transitions between bands has a local peak of 8.8 at 2.5 eV. For light polarised along b, the ε₂ of the transitions between bands is already over 1 at 0.3 eV, the lowest energy that is looked at, so no onset is given.", "At 633 nm, depending on the polarisation, it reflects 76% along a, 79% along b and 74% along c, a contrast of 5 points.", "The absorption of a small sphere of it in water has no strong, clear peak between 0.5 and 5 eV, but rises to 89 μm² per μm³ by 5 eV. The sphere's plasmon needs ε₁ near −3.5 and a small ε₂.", "From 5.89 eV to 6.74 eV, ε₁ is negative for one polarisation and positive for another. But to count as hyperbolic it has to be larger in size than ε₂ in both, and no such range is 0.05 eV wide. Within that stretch it comes nearest at 6.32 eV, where ε is −0.38 + 4.1i along a, 0.24 + 4.2i along b and −0.08 + 4.0i along c.", "The remaining notes are on the crystal's structure and ground state.", "The crystal's relaxation moved far from the starting structure."]}, "run_times": {"this_property": ["r²SCAN single point with independent-particle optics (11 atoms, 288 k-points, 144-point k-mesh for the optics, 161 bands, k·p interpolation between the k-points): 3.6 min on 4 vCPUs (Intel Xeon)."]}}